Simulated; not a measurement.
{"formula": "Ca3Ga2P4", "space_group": "Pnnm", "property": "electric field gradients and quadrupole couplings", "method": {"name": "r²SCAN", "program": "dft", "known_error": "In our tests on 74 crystals, 83 quadrupole couplings of various elements lay typically 10% from the measured ones, and within 25% four times in five, though small ones can be far off."}, "notes": ["The gradients are for atoms at rest. Vzz is the tensor's principal value of largest size. A coupling is the size of eQVzz/h, for the isotope's tabulated quadrupole moment Q (Stone, IAEA, INDC(NDS)-0833, 2021). A site's number counts its element's sites in the structure's order."], "caution": "Some of these results are doubtful; see the notes after them.", "values": {"sites": {"Ca1": {"Vzz_1e21_V_per_m2": -1.9, "asymmetry": 0.81, "isotope": "43Ca", "quadrupole_coupling_size_MHz": 1.88, "highest_NQR_line_MHz": 0.374}, "Ca2": {"Vzz_1e21_V_per_m2": 2.25, "asymmetry": 0.24, "isotope": "43Ca", "quadrupole_coupling_size_MHz": 2.22, "highest_NQR_line_MHz": 0.472}, "Ga": {"Vzz_1e21_V_per_m2": -2.28, "asymmetry": 0.58, "Vzz_axis": "at 35° to its shortest bond (to P)", "isotope": "69Ga", "quadrupole_coupling_size_MHz": 9.43, "highest_NQR_line_MHz": 4.97}, "P1": {"Vzz_1e21_V_per_m2": -7.2, "asymmetry": 0.4}, "P2": {"Vzz_1e21_V_per_m2": -5.28, "asymmetry": 0.97}}}, "structure": {"cell": {"a": 6.474, "b": 15.304, "c": 4.01}, "sites": [["Ca", "2a", 0, 0, 0], ["Ca", "4g", 0.2856, 0.1974, 0], ["Ga", "4g", 0.1304, 0.4148, 0], ["P", "4g", 0.2333, 0.5654, 0], ["P", "4g", 0.2507, 0.836, 0]], "relaxed_in": "r²SCAN", "starting_structure": "a calculated one from the Alexandria database"}, "ground_state": {"method": "r²SCAN", "program": "dft", "energy_above_hull_meV_per_atom": 0, "magnetic_order": "none"}, "notes_on_the_results": {"notes": ["By Löwdin's projections, Ga's p orbital along the axis of Vzz holds 0.67 electrons, and the two across it 0.61 each on average. These counts move charge from anions to cations, so they compare only between sites with like neighbours, and to about 0.03 electron. In our tests an imbalance of under 0.2 electron followed the gradient poorly.", "Where the asymmetry is near 1, Vzz's sign and axis say little.", "The remaining notes are on the crystal's structure and ground state.", "At its size, the gap in r²SCAN is typically 20 to 40% too narrow, by our tests, and can be under half the real one."]}, "run_times": {"this_property": ["r²SCAN single point with electric field gradients (18 atoms, 100 k-points): 18 s on 4 vCPUs (AMD EPYC).", "r²SCAN single point (18 atoms, 100 k-points): 35 s on 4 vCPUs (AMD EPYC).", "Together these used 3.5 vCPU-minutes."]}}